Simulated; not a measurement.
{"reaction": "[Cu(NH₂OH)(H₂O)₃]⁺ + NH₂OH ⇌ [Cu(NH₂OH)₂]⁺ + 3 H₂O", "what": "Binding of NH₂OH, to give Cu(I) with 2 × hydroxylamine, at a net charge of +1", "ligand": {"name": "hydroxylamine", "as_a_neutral_molecule": "NH₂OH", "SMILES_without_its_movable_protons,_and_with_its_donors_numbered": "[NH2:1][O-:2]"}, "about": "An equilibrium in water at 25 °C and infinite dilution, of the sort that decides what wet etches, cleans and polishes dissolve and keep in solution. A complex here has one central atom, and is given in its lowest form found, with whatever number of bound waters that has. Ions and ligands are crossed to fill series, so many of these species would really precipitate, polymerise or react further, or form too slowly to be seen, and none of that is considered.", "series": ["Binding of NH₂OH, to give M(I) with 2 × hydroxylamine, at a net charge of +1", "Binding of L, with a charge of 0, to give Cu(I) with 2 × L, at a net charge of +1", "Binding of NH₂OH, to give Cu(I) with n × hydroxylamine, at a net charge of +1"], "method": {"solvent": "There are two models of the water, both inside a continuum. The fuller one gives each solute 12 explicit outer waters, beyond any that are bound to its centre. The other has no outer waters. The continuum has no hydrogen bonds, and hydrates small or highly charged ions too weakly, so without outer waters a reaction that neutralises charge is often too favourable by many powers of ten.", "structures": "The learned potential OrbMol-v2, with a cheap continuum and corrections from DFT, searched the number of bound waters, the donors, the protons' places, the shape and the conformation. The lowest forms were then relaxed in B3LYP-D4 by PySCF, in C-PCM water with SMD's radii, with def2-SVP on H to F, def2-TZVP on heavier atoms (less the main groups' f functions), and diffuse functions on N, chalcogens and halogens. They were ranked by their free energy in ωB97M-V, the main method, less 8 kJ/mol for each bound water, which is our estimate of its gain from outer waters. The lowest was given outer waters, as were any close second and any likely form with one or two more bound waters, which may last only among outer ones. The lowest of those was then taken, by that method and the potential's vibrations, or by DFT's own where those were in doubt. It's used in every method. The model with no outer waters uses the form from which that cluster was begun, which needn't be its own lowest. Except under its clusters, a species is described below as it is with no outer waters.", "outer_waters": "The learned potential searched about 250 arrangements of the outer waters on that form, and B3LYP-D4 relaxed the whole of the likeliest cluster in which the solute keeps its protons and ligands. Its vibrations are from one-sided differences of DFT's forces, less the potential's estimate of their anharmonic error. A solute X has the chemical potential of X(H₂O)₁₂, less that of (H₂O)₁₂ at a twelfth of the liquid's concentration. One minimum so stands for the liquid's many arrangements. Bound waters may come off as it relaxes, which leaves more than 12 outer ones, and those further ones are subtracted at water's own chemical potential. The solute's conformation isn't searched again among the waters, so it may keep an inner hydrogen bond that they would really open. A free ligand, or an ion with only water's ligands, usually has the mean of two or three independent searches. Any CCSD(T) value with outer waters is ωB97M-V's, plus what CCSD(T) changes in the reaction without them, in which each proton is for this counted as H₃O⁺ less H₂O. There is none if a species has another form among the waters.", "free_energies": "All methods share the terms for nuclear motion: a rigid rotor with B3LYP-D4's unscaled harmonic vibrations, from differences of its forces, with Grimme's free-rotor entropy for modes under about 100 cm⁻¹. Small imaginary wavenumbers, which waters' nearly free turns often give, count as real. The terms include the spin's multiplicity and the symmetry number, which for a complex and its clusters is that of its donors on the nearest ideal polyhedron, halved if it's chiral and its ligand isn't. A linear complex has the whole molecule's, if that is larger. Other forms, conformers and orbital degeneracy aren't counted. Solutes are at 1 mol/L, and water is the pure liquid.", "energies": "Final energies are single points by PySCF, in the def2-TZVPD basis with density fitting, in SMD's continuum of water at 25 °C, with SMD18's radii for Br and I and at least 2 Å for each metal. Elements past Kr have def2's scalar-relativistic core potentials, and there is no other relativity, no spin–orbit coupling and no counterpoise correction. The second continuum is C-PCM, with 1.2 times the van der Waals radii (1.32 Å for H, and at least 2.4 Å for metals) and no surface tensions. The values in a vacuum are on the same structures. There most ions with two or more negative charges don't bind their last electrons, which only the basis holds in. CCSD(T) is a composite estimate of its basis limit in a vacuum, with ωB97M-V's solvation energy added: Hartree–Fock in quadruple zeta, MP2's correlation extrapolated from triple and quadruple zeta (both by PySCF), and Psi4's DLPNO-CCSD(T) less its local MP2 in triple zeta, with its normal cut-offs, but for a tight one on pairs and looser ones on triples. The bases are jun-cc-pV(n+d)Z for H, B to F and Al to Cl, cc-pwCVnZ for the d block, and aug-cc-pwCVnZ less its highest diffuse shell for the heavier p block, with core potentials from Cu on. The d block's outer cores and the heavier p block's d shells are correlated, and other cores are frozen. On 14 small reactions of ours, the local approximation was 0.014 eV (0.6% of their mean size) from canonical CCSD(T) on average, and at most 0.04 eV (3%), and bound every complex a little too weakly.", "water": "With outer waters, a water molecule's chemical potential is the step from (H₂O)₁₂ to (H₂O)₁₃, by the means of about 16 searches of each. Without them, it's that of one molecule in the continuum, at 55.34 mol/L.", "properties": "Charges, spins and Wiberg's bond orders are of ωB97M-V's orbitals in SMD, in intrinsic atomic orbitals that are built on the free atoms' Hartree–Fock orbitals. The frontier levels are that calculation's too, where the lowest empty one is often a diffuse state, and the dipole is about the centre of mass.", "tests": "Of 464 species that were searched again with twice the starts, 13 came out over 14 kJ/mol lower with outer waters, which is 2.5 powers of ten in a constant, and 13 as much higher. The largest fall was 25 kJ/mol. Of 925 searches of outer waters on ions that had several, 1 ended over 25 kJ/mol above their middle one, or the lower of two. Such a stray is left out, but wouldn't be noticed in a complex with a ligand, which nearly always has only one. In 189 reactions with no outer waters, ωB97M-V/def2-QZVPPD was 2.9 kJ/mol from the main method on average (4.2% of their free energies' mean size). In 189 reactions with no outer waters, ωB97M-V by Psi4 was 0.9 kJ/mol from the main method on average (1.3% of their free energies' mean size).", "runs": "The runs below include those on rival forms, whose warnings needn't apply to the forms that are used."}, "results": [{"model": "with 12 outer waters", "equation": "[Cu(NH₂OH)(H₂O)₃]⁺ + NH₂OH ⇌ [Cu(NH₂OH)₂]⁺ + 3 H₂O", "known_error": "Against 553 binding constants that were measured, or follow from measured constants, ωB97M-V's values with 12 outer waters were 2.5 powers of ten off on average (50% of their mean size), with a mean error of +1.8. The other methods' average misses were: PBE0-D3(BJ) 3.3, r²SCAN-D4 2.9, CCSD(T) 2.5 (on 131). Between like-charged cases that differ only in the ion or the ligand, the 2741 changes were off by 67% of their measured mean size, and 92% of the 1754 of a power of ten or more had the right sign. Within one oxidation state, the 2708 changes were off by 67% of their measured mean size, and 92% of the 1736 of a power of ten or more had the right sign. The check of ωB97M-V, whose marks were 2 powers of ten, 50% and 85%, was missed. For the 270 with a ligand that we class, like this one, as binding by one donor, the mean error was +0.3, with a standard deviation of 1.9. For the 8 with this case's charges, the mean error was +0.3, with a standard deviation of 1.5. For the 5 with this ion, the mean error was −1.1, with a standard deviation of 1.3. Too few have this ligand to give an error for those.", "scatter": "Independent searches of one solute's outer waters scatter by about 6 kJ/mol, which here is a standard deviation of about 1.5 in the value.", "log₁₀ K of binding": {"ωB97M-V": 2.5, "PBE0-D3(BJ)": 3.6, "r²SCAN-D4": 4.0}, "agreement": "The 3 methods agree in sign, and span 1.5, or 60% of ωB97M-V's value. They share the structures and the model of the water, whose errors aren't in that spread."}, {"model": "with no outer waters", "equation": "[Cu(NH₂OH)(H₂O)₃]⁺ + NH₂OH ⇌ [Cu(NH₂OH)₂(H₂O)]⁺ + 2 H₂O", "known_error": "Against 553 binding constants that were measured, or follow from measured constants, ωB97M-V's values with no outer waters were 9.3 powers of ten off on average (185% of their mean size), with a mean error of +9.3. The other methods' average misses were: PBE0-D3(BJ) 10.0, r²SCAN-D4 10.1, LC-ωPBE-D3(BJ) 10.4, CCSD(T) 9.1 (on 188). Between like-charged cases that differ only in the ion or the ligand, the 2741 changes were off by 121% of their measured mean size, and 93% of the 1754 of a power of ten or more had the right sign. Within one oxidation state, the 2708 changes were off by 120% of their measured mean size, and 93% of the 1736 of a power of ten or more had the right sign. The check of ωB97M-V, whose marks were 2 powers of ten, 50% and 85%, was missed. For the 270 with a ligand that we class, like this one, as binding by one donor, the mean error was +6.9, with a standard deviation of 5.1. For the 8 with this case's charges, the mean error was +3.2, with a standard deviation of 1.3. For the 5 with this ion, the mean error was +1.9, with a standard deviation of 2.8. Too few have this ligand to give an error for those.", "log₁₀ K of binding": {"ωB97M-V": 4.7, "PBE0-D3(BJ)": 5.9, "r²SCAN-D4": 5.5, "LC-ωPBE-D3(BJ)": 6.1, "CCSD(T)": 6.8}, "agreement": "The 5 methods agree in sign, and span 2.1, or 45% of ωB97M-V's value. They share the structures and the model of the water, whose errors aren't in that spread.", "in_another_continuum": {"ωB97M-V in C-PCM": 3.4}}], "free_energy's_parts_kJ_per_mol": {"ωB97M-V energy in a vacuum": 19.9, "ωB97M-V SMD solvation": -42.6, "B3LYP-D4 nuclear motion, with spin and symmetry": -4.1, "total with no outer waters": -26.8, "ωB97M-V change to the model with outer waters": 12.7, "total with 12 outer waters": -14.2}, "species": [{"species": "[Cu(NH₂OH)(H₂O)₃]⁺", "spin": "singlet", "coordination_number": 4, "shape": "irregular, and nearest to seesaw", "opposite_each_other": ["H₂O and amine N of NH₂OH"], "bonds_to_the_centre": [{"donor": "amine N of NH₂OH", "B3LYP-D4_lengths_Å": [1.977], "ωB97M-V_bond_orders": [0.25]}, {"donor": "H₂O", "B3LYP-D4_lengths_Å": [2.006, 2.3, 2.553], "ωB97M-V_bond_orders": [0.16, 0.06, 0.04]}], "ωB97M-V_charges_e": {"Cu": 0.72, "NH₂OH": 0.06, "H₂O, on average": 0.07}, "the_ligands'_movable_protons_are_on": {"O on N": 1}, "most_positive_proton": {"on": "O", "ωB97M-V_charge_e": 0.438, "B3LYP-D4_bond_length_Å": 0.971}, "ωB97M-V_levels_eV": {"highest filled": -8.624, "lowest empty": 0.515}, "ωB97M-V_dipole_D": 4.21, "ωB97M-V_SMD_solvation_energy_kJ_per_mol": -278.6, "CCSD_T1_diagnostic": 0.015, "B3LYP-D4_zero_point_energy_kJ_per_mol": 300.0, "symmetry_number": 1, "searched": {"relaxations by the learned potential": 528, "constitutions ranked by DFT": 40, "forms that DFT began to relax": 10}, "other_forms": [{"form": "[Cu(NH₂OH)(H₂O)₂]⁺", "spin": "singlet", "shape": "T-shaped", "donors": {"amine N of NH₂OH": 1, "H₂O": 2}, "the_ligands'_movable_protons_are_on": {"O on N": 1}, "free_energy_above_it_with_no_outer_waters_kJ_per_mol": {"ωB97M-V": -5.0, "PBE0-D3(BJ)": -6.3, "r²SCAN-D4": -2.3, "LC-ωPBE-D3(BJ)": -7.4}}, {"form": "[Cu(NH₂OH)(H₂O)]⁺", "spin": "singlet", "shape": "linear", "donors": {"amine N of NH₂OH": 1, "H₂O": 1}, "the_ligands'_movable_protons_are_on": {"O on N": 1}, "free_energy_above_it_with_no_outer_waters_kJ_per_mol": {"ωB97M-V": -4.3, "PBE0-D3(BJ)": -4.9, "r²SCAN-D4": 3.8, "LC-ωPBE-D3(BJ)": -8.6}}], "forms_compared_with_outer_waters": {"about": "Each is from its own search, and as DFT left it. Their free energies are by ωB97M-V and the learned potential's vibrations, and are unsure by about 10 kJ/mol. ", "forms": [{"form": "[Cu(NH₂OH)(H₂O)₃]⁺", "spin": "singlet", "shape": "tetrahedral", "donors": {"amine N of NH₂OH": 1, "H₂O": 3}, "the_ligands'_movable_protons_are_on": {"O on N": 1}, "free_energy_kJ_per_mol": 0}, {"form": "[Cu(NH₂OH)(H₂O)₂]⁺", "spin": "singlet", "shape": "T-shaped", "donors": {"amine N of NH₂OH": 1, "H₂O": 2}, "the_ligands'_movable_protons_are_on": {"O on N": 1}, "free_energy_kJ_per_mol": 9}]}, "its_clusters_with_outer_waters": [{"hydrogen_bonds_given_to_the_outer_waters": 7, "hydrogen_bonds_taken_from_them": 3, "ωB97M-V_charge_on_them_e": 0.29, "B3LYP-D4_bonds_to_the_centre_Å": {"amine N of NH₂OH": [2.01], "H₂O": [2.1, 2.132, 2.5]}, "ωB97M-V_chemical_potential_less_that_with_no_outer_waters_kJ_per_mol": -5.4}]}, {"species": "NH₂OH", "spin": "singlet", "the_ligands'_movable_protons_are_on": {"O on N": 1}, "most_positive_proton": {"on": "O", "ωB97M-V_charge_e": 0.421, "B3LYP-D4_bond_length_Å": 0.969}, "ωB97M-V_most_negative_donor's_charge_e": -0.55, "ωB97M-V_levels_eV": {"highest filled": -10.035, "lowest empty": 1.509}, "ωB97M-V_dipole_D": 0.78, "ωB97M-V_SMD_solvation_energy_kJ_per_mol": -21.9, "CCSD_T1_diagnostic": 0.0104, "B3LYP-D4_zero_point_energy_kJ_per_mol": 104.1, "symmetry_number": 1, "searched": {"relaxations by the learned potential": 132, "constitutions ranked by DFT": 2, "forms that DFT began to relax": 3}, "its_clusters_with_outer_waters": [{"hydrogen_bonds_given_to_the_outer_waters": 2, "hydrogen_bonds_taken_from_them": 2, "ωB97M-V_charge_on_them_e": -0.06, "ωB97M-V_chemical_potential_less_that_with_no_outer_waters_kJ_per_mol": 6.5}, {"hydrogen_bonds_given_to_the_outer_waters": 2, "hydrogen_bonds_taken_from_them": 2, "ωB97M-V_charge_on_them_e": -0.05, "ωB97M-V_chemical_potential_less_that_with_no_outer_waters_kJ_per_mol": 9.8}, {"hydrogen_bonds_given_to_the_outer_waters": 1, "hydrogen_bonds_taken_from_them": 2, "ωB97M-V_charge_on_them_e": -0.06, "ωB97M-V_chemical_potential_less_that_with_no_outer_waters_kJ_per_mol": 15.2}]}, {"species": "[Cu(NH₂OH)₂(H₂O)]⁺", "spin": "singlet", "coordination_number": 3, "shape": "T-shaped", "opposite_each_other": ["amine N of NH₂OH and amine N of NH₂OH"], "bonds_to_the_centre": [{"donor": "amine N of NH₂OH", "B3LYP-D4_lengths_Å": [1.948, 1.956], "ωB97M-V_bond_orders": [0.26, 0.26]}, {"donor": "H₂O", "B3LYP-D4_lengths_Å": [2.464], "ωB97M-V_bond_orders": [0.04]}], "ωB97M-V_charges_e": {"Cu": 0.7, "NH₂OH, on average": 0.1, "H₂O": 0.09}, "the_ligands'_movable_protons_are_on": {"O on N": 2}, "most_positive_proton": {"on": "O", "ωB97M-V_charge_e": 0.43, "B3LYP-D4_bond_length_Å": 0.971}, "ωB97M-V_levels_eV": {"highest filled": -9.139, "lowest empty": 0.684}, "ωB97M-V_dipole_D": 2.84, "ωB97M-V_SMD_solvation_energy_kJ_per_mol": -281.5, "CCSD_T1_diagnostic": 0.016, "B3LYP-D4_zero_point_energy_kJ_per_mol": 287.6, "symmetry_number": 2, "searched": {"relaxations by the learned potential": 660, "constitutions ranked by DFT": 60, "forms that DFT began to relax": 9}, "other_forms": [{"form": "[Cu(NH₂OH)₂(H₂O)₂]⁺", "spin": "singlet", "shape": "seesaw", "donors": {"amine N of NH₂OH": 2, "H₂O": 2}, "the_ligands'_movable_protons_are_on": {"O on N": 2}, "free_energy_above_it_with_no_outer_waters_kJ_per_mol": {"ωB97M-V": 16.8, "PBE0-D3(BJ)": 21.1, "r²SCAN-D4": 14.8, "LC-ωPBE-D3(BJ)": 21.6}}, {"form": "[Cu(NH₂OH)₂]⁺", "spin": "singlet", "shape": "linear", "donors": {"amine N of NH₂OH": 2}, "the_ligands'_movable_protons_are_on": {"O on N": 2}, "free_energy_above_it_with_no_outer_waters_kJ_per_mol": {"ωB97M-V": 4.0, "PBE0-D3(BJ)": 4.7, "r²SCAN-D4": 9.7, "LC-ωPBE-D3(BJ)": 2.4}}], "B3LYP-D4_harmonic_wavenumbers_cm⁻¹": "17 48 60 76 99 122 185 222 242 253 261 306 416 492 558 590 702 986 989 1221 1225 1320 1332 1410 1501 1570 1600 1609 3423 3438 3444 3497 3504 3761 3769 3842", "B3LYP-D4_atoms_Å": "Cu 0.000 0.000 0.000; N -1.809 -0.471 -0.548; O -2.357 0.087 -1.743; H -1.884 -1.489 -0.661; H -2.472 -0.224 0.197; N 1.819 0.644 0.322; O 2.470 0.081 1.458; H 1.836 1.661 0.456; H 2.429 0.454 -0.481; O 0.282 -1.414 1.999; H -1.656 0.644 -2.118; H 1.801 -0.539 1.834; H 0.294 -2.378 1.893; H -0.264 -1.245 2.783", "its_clusters_with_outer_waters": [{"its_form_in_this_cluster": {"form": "[Cu(NH₂OH)₂]⁺", "spin": "singlet", "shape": "linear", "donors": {"amine N of NH₂OH": 2}, "the_ligands'_movable_protons_are_on": {"O on N": 2}}, "hydrogen_bonds_given_to_the_outer_waters": 3, "hydrogen_bonds_taken_from_them": 3, "ωB97M-V_charge_on_them_e": 0.14, "B3LYP-D4_bonds_to_the_centre_Å": {"amine N of NH₂OH": [1.934, 1.941]}, "ωB97M-V_chemical_potential_less_that_with_no_outer_waters_kJ_per_mol": -0.3}], "the_first_cluster's_B3LYP-D4_atoms_Å": "Cu 0.000 0.000 0.000; N -1.914 -0.123 -0.248; O -2.538 0.794 -1.144; H -2.137 -1.057 -0.608; H -2.420 -0.038 0.646; N 1.925 0.032 0.241; O 2.419 -0.818 1.274; H 2.240 0.982 0.473; H 2.428 -0.235 -0.613; O 0.225 -1.942 2.145; H -1.809 1.412 -1.464; H 1.606 -1.301 1.620; H -0.334 -2.457 1.516; H -0.366 -1.278 2.575; O -5.168 -1.989 1.392; H -5.585 -2.652 1.962; H -4.662 -2.491 0.706; O -0.622 2.402 -1.873; H 0.022 2.018 -2.488; H -0.090 2.736 -1.100; O -1.258 0.063 3.287; H -2.182 0.129 2.928; H -1.354 -0.001 4.249; O -6.364 -0.248 -0.486; H -5.782 -0.502 -1.234; H -6.100 -0.867 0.229; O 0.801 3.298 0.230; H 0.659 4.244 0.385; H 0.638 2.862 1.108; O -4.740 1.889 0.290; H -5.409 1.217 0.013; H -3.969 1.681 -0.276; O -3.745 -3.060 -0.684; H -4.086 -3.888 -1.055; H -3.937 -2.365 -1.363; O 2.950 1.035 3.293; H 2.870 0.277 2.672; H 2.978 0.635 4.176; O -3.734 0.204 2.262; H -4.227 -0.617 2.031; H -4.107 0.898 1.669; O 0.475 2.155 2.659; H -0.175 1.439 2.840; H 1.345 1.781 2.933; O -1.160 -3.451 0.300; H -2.072 -3.309 -0.045; H -1.115 -4.397 0.508; O -4.337 -0.937 -2.334; H -3.686 -0.226 -2.139; H -4.367 -1.017 -3.300"}], "run_times": ["a search by a learned potential (OrbMol-v2, with a cheap continuum), with single points by B3LYP-D4 in C-PCM water in PySCF, 3 runs (3 to 15 atoms): 18 to 144 s each on 8 vCPUs (AMD EPYC).", "relaxation of the likeliest forms by B3LYP-D4 in C-PCM water, in PySCF, 3 runs (15 to 17 atoms): 116 to 539 s each on 8 vCPUs (AMD EPYC).", "a search by a learned potential (OrbMol-v2, with a cheap continuum), with single points and forces by B3LYP-D4 in C-PCM water in PySCF, 2 runs (15 atoms): 126 to 246 s each on 8 vCPUs (AMD EPYC, Intel Xeon).", "relaxation of the likeliest forms by B3LYP-D4 in C-PCM water, in PySCF, 2 runs (3 to 5 atoms): 17 to 33 s each on 4 vCPUs (AMD EPYC).", "vibrations by B3LYP-D4 in C-PCM water, in PySCF, 6 runs (3 to 14 atoms): 5 to 341 s each on 4 vCPUs (AMD EPYC, Intel Xeon).", "def2-TZVPD single points in PySCF, in four functionals in SMD water, and in ωB97M-V also in C-PCM and a vacuum, 11 runs (3 to 17 atoms): 11 to 359 s each on 4 vCPUs (AMD EPYC, Intel Xeon).", "vibrations by B3LYP-D4 in C-PCM water, in PySCF, 2 runs (15 to 17 atoms): 144 to 182 s each on 16 vCPUs (AMD EPYC).", "a search of outer waters by a learned potential (OrbMol-v2, with a cheap continuum), 7 runs (41 to 53 atoms): 406 to 748 s each on 32 vCPUs (AMD EPYC, Intel Xeon).", "relaxation with outer waters by B3LYP-D4 in C-PCM water, in PySCF, 7 runs (41 to 53 atoms): 406 to 1,811 s each on 16 vCPUs (AMD EPYC, Intel Xeon).", "def2-TZVPD single points in PySCF, in three functionals in SMD water, 4 runs (48 to 53 atoms): 786 to 1,026 s each on 16 vCPUs (AMD EPYC).", "vibrations with outer waters by B3LYP-D4 in C-PCM water, in PySCF, 7 runs (41 to 51 atoms): 809 to 1,935 s each on 32 vCPUs (AMD EPYC, Intel Xeon).", "def2-TZVPD single points in PySCF, in three functionals in SMD water, 3 runs (41 atoms): 702 to 901 s each on 8 vCPUs (AMD EPYC, Intel Xeon).", "a search by a learned potential (OrbMol-v2, with a cheap continuum), with single points by B3LYP-D4 in C-PCM water in PySCF (17 atoms): 128 s on 16 vCPUs (AMD EPYC).", "a search by a learned potential (OrbMol-v2, with a cheap continuum), with single points and forces by B3LYP-D4 in C-PCM water in PySCF, 2 runs (17 to 20 atoms): 149 to 221 s each on 16 vCPUs (AMD EPYC, Intel Xeon)."]}